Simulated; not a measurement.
{"material": "amorphous SiO₂/largely crystalline HfO₂ with an oxide layer of 75% Zr and 25% Gd", "family": "dipole layers between amorphous silica and largely crystalline hafnia", "design": {"dopant": "Gd", "codopant": "Zr", "share": 75}, "added_cations_1e14_per_cm2": {"Gd": 1.81, "Zr": 5.44}, "method": "Learned potentials made this structure. NEP89 quenched the two films, and PET-MAD relaxed them, and then, with every mass set to 25 u, melted the middle of the stack at 5000 K, held it at 3200 K for 4.5 ps, cooled it to 1400 K in 9 ps and then to 100 K, and relaxed it. r²SCAN in VASP at 420 eV (PAW, Γ point, dipole correction) then relaxed it for up to 12 steps, towards 0.12 eV/Å. Atoms tagged 0 stayed where the potentials put them, and those tagged 2 moved as one body. A threshold shift is the vacuum step of a blank, which is the same stack with a layer of HfO₂, less this stack's. The learned potential is poor for open 4f shells, so it melted Y in place of Gd, and only the DFT relaxation tells the two apart. There Gd is trivalent, with its 4f electrons held in the core, so their levels are left out of the gap. Our DFT code has no PAW file of Eu, Gd or Yb with 4f in the core, so VASP calculated these cells. The undoped ones are our DFT code's.", "check_against_measurements": "This method missed its check: for six elements, differences between mean shifts were 0.32 V off, where 0.25 was allowed and predicting no change gives 0.44. That supports a large change's direction, and not its size. The other quantities are unchecked. Measured with Gd alone, in other stacks: about −0.35 V from a cap of unknown dose, though +0.11 V without the gate's silicon overlayer (Caraveo-Frescas et al., Applied Physics Letters, 2012). No measured shift was compared for Zr.", "limits": "There is no silicon channel, gate metal or fixed charge, and the layer was put at the interface by hand. The potentials have no explicit long-range electrostatics. PET-MAD's energies favour large dipoles more than r²SCAN's do, so it probably exaggerates differences between layers. The slab's free faces can set its gap. The melt's height is fixed by an assumed volume for each oxide, which the added thickness mostly repeats.", "note": "This is one small glass. Its step scatters from glass to glass by 0.6 to 1.2 V, depending on the layer, so only the mean of many is a prediction. A state's shares are of its weight inside VASP's PAW spheres, and another division would give other shares.", "zero_of_the_shifts": "The blank only adds HfO₂ to HfO₂, which should shift nothing, yet its vacuum step lies 0.26 ± 0.05 V from that of the stack with no layer, for an unknown cause. So the zero of these shifts is unsure by about that much, and those from the blank were mostly more negative than the measured ones. This layer's mean shift is negative from the blank and positive from the stack with no layer, so the calculation doesn't show which way it moves a threshold.", "threshold_shift_of_all_cells_V": {"mean": -0.094, "standard_error": 0.072, "cells": 128, "mean_from_the_stack_with_no_layer": 0.171}, "r2SCAN": {"vacuum_step_hafnia_less_silica_eV": -1.349, "slab_gap_eV": 4.031, "highest_filled_state_shares": {"Si": 0.0, "O": 0.94, "Hf": 0.01, "Zr": 0.02, "Gd": 0.03}, "lowest_empty_state_shares": {"Si": 0.0, "O": 0.15, "Hf": 0.85, "Zr": 0.0, "Gd": 0.0}, "threshold_shift_V": -0.179, "largest_force_left_eV_per_angstrom": 0.596, "dopants": {"Gd": {"effective_coordination_number": 5.05, "oxygen_bond_angstrom": 2.267, "share_of_its_oxygens_on_Si": 0.18, "share_of_its_oxygens_on_Hf": 0.64}, "Zr": {"effective_coordination_number": 5.07, "oxygen_bond_angstrom": 2.061, "share_of_its_oxygens_on_Si": 0.33, "share_of_its_oxygens_on_Hf": 0.48}}, "Si_O_Si_bridges": 42, "oxygens_on_one_Si": 12, "O_O_bonds": 0}, "structure_from_the_learned_potentials": {"cell_angstrom": [10.5, 10.5, 29.0], "elements": "Si O O O O O O O O O Si O Si O O Si Si Si O O O O Si O O O O O Si O O Si O O O Si Si O O O O O O O O Si O Si O O Si Si Si O Si Si Si Si O O Si O O Si O O O Si O O Si O O O Hf Hf Hf O O Hf Hf O O O O Hf O O O Hf O O Hf O O O Hf O O Hf Hf Hf O Hf O O O O Hf O Hf O O O Hf Hf O O O O Hf O Hf O Hf O O O O Hf O O O O O O O Hf O O O O Hf Hf Zr O O Zr Zr O O O Zr O O Gd O Zr Zr O O O O O O Gd O", "tags": "10111111100010110000100100100100111111000100100010111111100011001100011121121111111122221112121212122121122122222111212221212212122211211121122211111111111111111111111", "positions_angstrom": [[6.132, 4.25, 11.78], [1.604, 3.578, 8.489], [9.121, 1.56, 9.535], [0.662, 2.74, 10.9], [2.618, 4.935, 12.713], [8.089, 9.676, 9.61], [7.282, 10.415, 12.11], [5.812, 4.852, 10.3], [5.604, 9.217, 10.416], [5.848, 6.997, 8.852], [1.526, 3.075, 6.956], [8.261, 9.441, 5.225], [8.644, 0.128, 12.964], [1.726, 1.472, 6.891], [9.755, 6.237, 11.64], [8.892, 5.308, 12.664], [8.939, 3.014, 5.871], [4.393, 4.19, 6.898], [9.164, 0.213, 7.348], [5.529, 4.785, 5.84], [4.151, 0.828, 10.455], [5.599, 0.946, 6.054], [9.341, 0.075, 5.73], [10.009, 4.269, 13.372], [7.541, 5.536, 7.409], [2.897, 3.779, 6.293], [2.996, 1.923, 12.679], [0.413, 10.182, 5.469], [8.28, 0.438, 8.669], [1.928, 7.35, 12.388], [4.138, 5.215, 8.131], [7.196, 8.347, 5.857], [1.477, 5.258, 10.489], [8.102, 8.116, 11.409], [0.92, 0.318, 9.875], [10.351, 1.308, 10.559], [1.33, 9.327, 9.363], [8.6, 1.226, 14.142], [1.435, 9.415, 7.709], [3.192, 10.084, 5.82], [8.231, 4.339, 5.168], [9.811, 0.645, 11.921], [5.116, 2.912, 7.594], [6.744, 0.899, 8.383], [8.617, 6.717, 9.359], [7.1, 5.345, 5.85], [7.702, 2.66, 6.895], [7.386, 6.855, 8.353], [2.881, 9.096, 9.852], [7.171, 6.848, 5.17], [1.741, 3.736, 10.048], [4.834, 5.851, 9.484], [4.99, 9.278, 15.083], [5.507, 5.03, 13.044], [4.299, 9.918, 9.677], [9.376, 7.417, 10.593], [7.151, 9.341, 10.896], [1.708, 10.411, 6.452], [7.702, 8.119, 7.387], [9.097, 1.572, 5.079], [4.001, 2.138, 11.394], [4.088, 8.211, 14.287], [4.488, 10.1, 8.049], [6.295, 1.896, 7.192], [0.186, 8.283, 10.0], [4.866, 3.523, 15.99], [5.653, 8.899, 5.875], [4.717, 10.113, 6.44], [10.487, 3.394, 6.382], [3.216, 3.25, 10.477], [2.463, 6.096, 11.561], [3.756, 6.4, 10.564], [4.734, 5.997, 23.92], [8.728, 2.226, 19.268], [5.588, 6.098, 17.908], [6.172, 9.5, 22.394], [10.325, 2.771, 18.148], [10.027, 4.167, 16.539], [1.648, 5.98, 20.208], [7.443, 0.769, 19.799], [2.451, 7.811, 19.74], [6.142, 0.603, 18.278], [6.644, 7.896, 18.198], [9.517, 4.63, 18.952], [2.292, 5.999, 23.869], [0.922, 2.499, 22.388], [9.984, 9.498, 23.92], [5.058, 0.75, 22.102], [4.005, 4.635, 18.502], [5.138, 9.288, 18.472], [6.351, 9.443, 20.312], [10.307, 7.749, 22.106], [8.105, 7.652, 15.182], [5.059, 7.748, 22.107], [3.469, 9.776, 19.466], [10.308, 4.25, 22.104], [10.35, 9.258, 18.448], [2.292, 2.499, 23.862], [4.434, 5.973, 16.264], [8.838, 4.247, 23.497], [6.175, 2.498, 22.399], [7.748, 4.135, 19.73], [9.984, 5.998, 23.92], [7.796, 7.849, 19.812], [9.746, 6.933, 16.033], [5.058, 4.247, 22.106], [2.334, 0.746, 21.907], [8.148, 6.27, 13.742], [0.923, 5.999, 22.394], [2.292, 9.502, 23.867], [3.586, 4.246, 23.494], [7.543, 2.501, 23.876], [7.586, 4.244, 21.913], [6.604, 4.3, 18.129], [2.52, 4.096, 19.805], [0.08, 5.989, 17.481], [7.586, 0.754, 21.913], [1.037, 2.604, 20.205], [7.585, 7.748, 21.912], [4.733, 9.498, 23.918], [3.586, 0.747, 23.492], [6.409, 2.534, 20.282], [6.172, 5.997, 22.396], [1.588, 9.955, 15.201], [3.587, 7.747, 23.496], [7.543, 9.502, 23.867], [1.098, 9.424, 20.279], [2.336, 4.25, 21.908], [0.719, 0.714, 18.356], [8.837, 7.748, 23.496], [9.986, 2.497, 23.917], [10.307, 0.748, 22.102], [9.437, 7.337, 18.841], [6.578, 8.964, 14.975], [4.733, 2.496, 23.921], [3.123, 1.768, 17.007], [7.427, 3.67, 14.993], [2.197, 0.817, 19.742], [7.543, 6.0, 23.869], [6.795, 6.009, 20.154], [8.801, 9.734, 19.653], [2.335, 7.748, 21.912], [0.923, 9.499, 22.392], [8.838, 0.748, 23.497], [2.846, 1.224, 15.159], [6.911, 6.334, 16.172], [4.251, 7.344, 18.987], [10.154, 0.13, 15.319], [2.99, 4.51, 16.512], [3.561, 2.3, 19.706], [4.525, 9.199, 16.66], [9.571, 1.704, 16.565], [5.926, 4.922, 14.994], [1.738, 6.024, 16.084], [4.52, 0.304, 14.676], [5.064, 2.55, 18.001], [1.308, 7.83, 18.104], [9.235, 3.094, 15.038], [1.53, 3.342, 13.185], [9.405, 9.42, 16.708], [9.223, 9.35, 13.862], [0.669, 1.832, 14.39], [5.47, 2.741, 11.762], [1.504, 4.12, 18.05], [7.775, 4.342, 11.938], [2.111, 7.718, 14.529], [2.494, 3.396, 14.904]]}, "structure_after_r2SCAN": {"cell_angstrom": [10.5, 10.5, 29.0], "elements": "Si O O O O O O O O O Si O Si O O Si Si Si O O O O Si O O O O O Si O O Si O O O Si Si O O O O O O O O Si O Si O O Si Si Si O Si Si Si Si O O Si O O Si O O O Si O O Si O O O Hf Hf Hf O O Hf Hf O O O O Hf O O O Hf O O Hf O O O Hf O O Hf Hf Hf O Hf O O O O Hf O Hf O O O Hf Hf O O O O Hf O Hf O Hf O O O O Hf O O O O O O O Hf O O O O Hf Hf Zr O O Zr Zr O O O Zr O O Gd O Zr Zr O O O O O O Gd O", "tags": "10111111100010110000100100100100111111000100100010111111100011001100011121121111111122221112121212122121122122222111212221212212122211211121122211111111111111111111111", "positions_angstrom": [[6.357, 4.14, 11.563], [1.604, 3.578, 8.489], [9.167, 1.552, 9.502], [0.761, 2.663, 10.878], [2.828, 5.075, 12.904], [8.104, 9.678, 9.617], [7.334, 10.35, 12.144], [5.948, 4.772, 10.123], [5.648, 9.169, 10.412], [5.848, 6.997, 8.852], [1.526, 3.075, 6.956], [8.261, 9.441, 5.225], [8.736, 0.068, 12.942], [1.726, 1.472, 6.891], [9.894, 6.235, 11.509], [9.085, 5.212, 12.459], [8.939, 3.014, 5.871], [4.393, 4.19, 6.898], [9.164, 0.213, 7.348], [5.529, 4.785, 5.84], [4.166, 0.742, 10.457], [5.599, 0.946, 6.054], [9.341, 0.075, 5.73], [10.228, 4.281, 13.183], [7.541, 5.536, 7.409], [2.897, 3.779, 6.293], [3.348, 1.951, 12.744], [0.413, 10.182, 5.469], [8.28, 0.438, 8.669], [2.01, 7.401, 12.246], [4.138, 5.215, 8.131], [7.196, 8.347, 5.857], [1.616, 5.135, 10.631], [8.16, 8.076, 11.39], [0.989, 0.292, 9.865], [10.4, 1.28, 10.524], [1.378, 9.302, 9.349], [8.732, 1.132, 14.145], [1.435, 9.415, 7.709], [3.192, 10.084, 5.82], [8.231, 4.339, 5.168], [9.827, 0.597, 11.85], [5.116, 2.912, 7.594], [6.744, 0.899, 8.383], [8.632, 6.713, 9.329], [7.1, 5.345, 5.85], [7.702, 2.66, 6.895], [7.386, 6.855, 8.353], [2.925, 9.015, 9.822], [7.171, 6.848, 5.17], [1.825, 3.656, 10.05], [4.894, 5.805, 9.458], [5.374, 9.231, 14.806], [5.746, 4.918, 12.833], [4.336, 9.845, 9.667], [9.43, 7.424, 10.528], [7.19, 9.304, 10.91], [1.708, 10.411, 6.452], [7.702, 8.119, 7.387], [9.097, 1.572, 5.079], [4.193, 2.073, 11.347], [4.348, 8.283, 14.022], [4.488, 10.1, 8.049], [6.295, 1.896, 7.192], [0.218, 8.272, 9.932], [5.128, 3.48, 15.702], [5.653, 8.899, 5.875], [4.717, 10.113, 6.44], [10.487, 3.394, 6.382], [3.302, 3.179, 10.515], [2.598, 6.066, 11.606], [3.884, 6.308, 10.605], [5.355, 6.122, 23.568], [9.289, 2.355, 18.998], [6.108, 6.192, 17.651], [6.794, 9.626, 22.042], [10.835, 2.88, 17.854], [10.401, 4.277, 16.243], [2.208, 6.116, 19.896], [8.05, 0.856, 19.472], [3.02, 7.948, 19.412], [6.756, 0.676, 17.954], [7.184, 8.005, 17.877], [10.053, 4.75, 18.66], [2.914, 6.124, 23.517], [1.544, 2.625, 22.036], [10.606, 9.624, 23.568], [5.679, 0.875, 21.75], [4.485, 4.774, 18.174], [5.699, 9.402, 18.178], [6.944, 9.555, 19.976], [10.928, 7.875, 21.754], [8.486, 7.615, 14.857], [5.68, 7.874, 21.755], [4.074, 9.86, 19.218], [10.93, 4.375, 21.752], [10.945, 9.381, 18.192], [2.914, 2.625, 23.51], [4.966, 6.017, 15.971], [9.46, 4.373, 23.145], [6.797, 2.624, 22.046], [8.302, 4.24, 19.424], [10.606, 6.124, 23.568], [8.359, 7.97, 19.47], [10.254, 7.081, 15.604], [5.68, 4.373, 21.754], [2.955, 0.872, 21.554], [8.254, 6.101, 13.559], [1.545, 6.125, 22.042], [2.914, 9.628, 23.515], [4.208, 4.372, 23.142], [8.165, 2.627, 23.524], [8.208, 4.37, 21.561], [7.105, 4.39, 17.858], [3.028, 4.235, 19.487], [0.506, 6.097, 17.122], [8.207, 0.88, 21.561], [1.617, 2.709, 19.846], [8.206, 7.874, 21.56], [5.355, 9.624, 23.566], [4.208, 0.873, 23.14], [6.992, 2.622, 19.941], [6.794, 6.123, 22.044], [2.025, 10.204, 15.01], [4.209, 7.873, 23.143], [8.164, 9.628, 23.515], [1.706, 9.567, 19.926], [2.958, 4.376, 21.556], [1.221, 0.844, 18.032], [9.459, 7.874, 23.144], [10.608, 2.623, 23.565], [10.928, 0.874, 21.75], [9.973, 7.442, 18.478], [6.935, 8.822, 14.627], [5.355, 2.622, 23.568], [3.745, 1.336, 17.124], [7.674, 3.57, 14.803], [2.853, 0.974, 19.231], [8.165, 6.125, 23.517], [7.372, 6.126, 19.814], [9.392, 9.819, 19.402], [2.957, 7.874, 21.56], [1.544, 9.624, 22.04], [9.46, 0.874, 23.144], [3.446, 1.197, 15.146], [7.421, 6.309, 15.992], [4.823, 7.452, 18.721], [10.506, 0.199, 15.093], [3.448, 4.64, 16.241], [4.142, 2.51, 19.48], [5.029, 9.16, 16.403], [10.015, 1.786, 16.345], [6.345, 4.952, 14.729], [2.162, 6.104, 15.833], [5.039, 0.315, 14.476], [5.628, 2.63, 17.791], [1.863, 7.956, 17.785], [9.525, 3.1, 14.836], [1.833, 3.317, 13.146], [9.906, 9.538, 16.532], [9.484, 9.304, 13.733], [0.657, 1.939, 13.983], [5.706, 2.631, 11.526], [2.003, 4.19, 17.729], [8.002, 4.24, 11.684], [2.326, 7.823, 14.354], [2.62, 3.193, 15.001]]}, "run_times": ["melt and quench of 2 cells with the learned potential PET-MAD, 64 runs (167 atoms): 2,199 to 8,080 s each on 4 vCPUs (AMD EPYC, Intel Xeon).", "r²SCAN relaxation in VASP, 128 runs (167 atoms): 835 to 5,429 s each on 16 vCPUs (AMD EPYC, Intel Xeon).", "HSE06 single point in VASP, 4 runs (167 atoms): 1,705 to 3,071 s each on 16 vCPUs (AMD EPYC, Intel Xeon)."]}